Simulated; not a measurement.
{"formula": "Nb3Br8", "space_group": "R-3m", "property": "relaxed structure and ground state", "method": {"name": "optB88-vdW", "program": "VASP 6.6.1", "in_general": "The crystal is relaxed with density functional theory in VASP, a plane-wave PAW code, using optB88-vdW, a nonlocal van der Waals functional, with spin. DFT starts from a learned potential's guess (PET-MAD or PET-OMat) where that lies near the starting structure, and from the starting structure too where the guess goes far. A few collinear magnetic orders are tried wherever a moment survives, and the relaxation keeps the starting symmetry unless such an order lowers it. All this is at 0 K, for perfectly ordered crystals, without zero-point energy, spin–orbit coupling or a Hubbard U. VASP gives the energies, forces and stresses, and our own optimiser moves the atoms and the cell, with the stress corrected for the finite cutoff."}, "values": {"volume_Å3_per_atom": 25.99, "density_g_per_cm3": 5.33, "formation_energy_eV_per_atom": -0.989, "band_gap_eV": 0.06, "least_direct_gap_eV": 0.06, "magnetic_order": "none"}, "structure": {"cell": {"a": 7.123, "c": 39.032}, "sites": [["Nb", "18h", 0.1346, 0.8654, 0.4158], ["Br", "6c", 0, 0, 0.2144], ["Br", "6c", 0, 0, 0.3646], ["Br", "18h", 0.1636, 0.8364, 0.9547], ["Br", "18h", 0.1666, 0.8334, 0.5391]], "relaxed_in": "optB88-vdW", "starting_structure": "a measured one from the Crystallography Open Database", "before_relaxation": {"space_group": "R-3m", "cell": {"a": 7.08, "c": 38.975}, "sites": [["Nb", "18h", 0.1357, 0.8643, 0.4159], ["Br", "6c", 0, 0, 0.2152], ["Br", "6c", 0, 0, 0.3648], ["Br", "18h", 0.163, 0.837, 0.9545], ["Br", "18h", 0.1663, 0.8337, 0.5398]]}}, "measured": ["Measured at an unlisted temperature: a = 7.080 Å and c = 38.975 Å (Journal of the Less-Common Metals 11, 31, 1966; COD 1539108). The relaxed volume is 1.4% larger. In the measured cell, the relaxed fractional coordinates put every atom within 0.04 Å of its measured place."], "notes_on_the_results": {"notes": ["Relaxed Nb₃Br₈: space group R-3m, 22 atoms in the primitive cell, 25.99 Å³ per atom, 5.33 g/cm³", "Neighbours: Nb has 6 Br at 2.58 to 2.84 Å and 2 Nb at 2.88 Å [NbBr₆ octahedron, angles 80 to 112°]. Br1 has 3 Nb at 2.84 Å. Br2 has 3 Nb at 2.60 Å. Br3 has 2 Nb at 2.71 Å (103° apart). Br4 has 2 Nb at 2.58 Å (68° apart).", "The strongest bonds, judged by their lengths, form layers, and the shortest contact between those is Br–Br at 3.65 Å.", "Formation energy: −0.989 eV per atom, from bcc Nb (space group Im-3m) and solid Br₂ (space group Cmce).", "Magnetism: no moments. No lower state came from starting with parallel or opposed spins.", "Band gap (optB88-vdW): 0.06 eV, direct, at the zone-boundary point k = (0, 0, 1.5). Here k is in the reciprocal axes of the conventional cell."]}, "run_times": {"this_calculation": ["VASP, optB88-vdW single point, 7 runs: from 78 s (22 atoms, 32 k-points, light settings) to 15 min (44 atoms, 16 k-points, spin-polarised, light settings) on 32 vCPUs (AMD EPYC), summing to 36 min.", "The learned potential PET-OMat, finite-difference Hessian to precondition DFT's relaxation, 2 runs (22 atoms): 8 to 12 s each on 4 vCPUs (AMD EPYC).", "VASP, optB88-vdW relaxation, 2 runs (22 atoms): 9.2 min (25 k-points, 8 steps) and 9.5 min (100 k-points, 3 steps) on 32 vCPUs (AMD EPYC).", "VASP, optB88-vdW single point with band energies (22 atoms, 49 k-points, bands at 57 k-points): 6.7 min on 32 vCPUs (AMD EPYC).", "Together these used 33 vCPU-hours."]}}